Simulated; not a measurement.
{"formula": "AlSb", "space_group": "F-43m", "property": "an error bar on a formation energy", "method": {"name": "BEEF-vdW's ensemble, starting from the crystal as relaxed in r²SCAN+rVV10", "program": "VASP 6.6.1", "settings": {"compare": "elements"}, "run_in": "BEEF-vdW", "as_run": ["Energies in BEEF-vdW, by VASP. Each spread is one standard deviation over its ensemble of functionals, with the structures and densities held.", "The crystal was relaxed again in BEEF-vdW, and its volume grew by 4.3%."], "by_quantity": ["formation energy: BEEF-vdW, with its ensemble's spread"], "in_general": "The crystal, its elements and competing phases are relaxed in BEEF-vdW, a trained functional with an ensemble of variants (Wellendorff et al., 2012). Of our 124 nonmagnetic compounds, 65% had a measured enthalpy within one spread. BEEF-vdW's formation enthalpies were 0.18 eV per atom too shallow for insulators, 0.12 for carbides, nitrides and borides, and about right for intermetallics. The spread misses errors that all variants share, as in NiO. VASP gives the energies, their parts, forces and stresses, and ASE makes the ensemble's members from the parts. Our own scripts step the structures to their minima, take differences between phases, and work out the members' spread and shares."}, "notes": ["Energies in BEEF-vdW, by VASP. Each spread is one standard deviation over its ensemble of functionals, with the structures and densities held.", "It wasn't set against any competing phase."], "values": {"formation_energy_in_BEEF-vdW_in_eV_per_atom": -0.168, "spread_of_the_formation_energy_over_BEEF-vdW's_ensemble_in_eV_per_atom": 0.176}, "structure": {"cell": {"a": 6.159}, "sites": [["Al", "4a", 0, 0, 0], ["Sb", "4c", 0.25, 0.25, 0.25]], "relaxed_in": "r²SCAN+rVV10", "starting_structure": "a measured one from the Crystallography Open Database"}, "notes_on_the_results": {"notes": ["The crystal was relaxed again in BEEF-vdW, and its volume grew by 4.3%.", "Formation energy: −0.168 eV per atom, with a spread of 0.176, from fcc Al (space group Fm-3m) and rhombohedral Sb (space group R-3m)."], "on_the_method": {"uncertainty_of_the_calculation": {"formation energy": "0.18 eV per atom"}}}, "run_times": {"this_calculation": ["VASP, BEEF-vdW single point, 2 runs (2 atoms): 10 s (5×5×5 k-mesh, light settings) and 18 s (7×7×7 k-mesh) on 16 vCPUs (AMD EPYC).", "The learned potential PET-OMat, finite-difference Hessian to precondition DFT's relaxation (2 atoms): 9 s on 4 vCPUs (AMD EPYC).", "VASP, BEEF-vdW relaxation (2 atoms, 5×5×5 k-mesh, 3 steps): 26 s on 16 vCPUs (AMD EPYC).", "VASP, BEEF-vdW single point with its error ensemble, 3 runs: from 16 s (1 atom, 19×19×19 k-mesh) to 79 s (2 atoms, 12×12×12 k-mesh) on 16 vCPUs (AMD EPYC), summing to 1.9 min.", "Together these used 45 vCPU-minutes."]}}